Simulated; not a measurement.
{"formula": "Ba2CaSe3", "space_group": "Fddd", "property": "Bader charges", "method": {"name": "r²SCAN+rVV10, with Bader's analysis of the density", "program": "our DFT code", "known_error": "In our tests on over 100 crystals, our DFT code's and VASP's mean charges of an element differed by 0.01 e in the median, and by about 0.3 e at most, in perchlorates, where our DFT code's match a calculation with all the electrons."}, "notes": ["A Bader charge is not an oxidation state: in a salt it's usually smaller, and in an alloy it also counts how the atoms share the space.", "Our own script averages the atoms' charges, and gives any maximum of the density on a bond between two like atoms of a non-metal or metalloid to those atoms.", "The remaining notes are on the crystal's structure and ground state.", "The gap in r²SCAN+rVV10 is typically 20 to 30% too narrow, by our tests."], "values": {"mean_charges_e": {"Ba": 1.42, "Ca": 1.53, "Se": -1.46}, "mean_basin_volumes_Å3": {"Ba": 27.7, "Ca": 15.0, "Se": 41.6}}, "structure": {"origin_choice": 2, "cell": {"a": 9.023, "b": 12.786, "c": 27.056}, "sites": [["Ba", "16g", 0.125, 0.125, 0.0428], ["Ba", "16g", 0.125, 0.125, 0.3737], ["Ca", "16g", 0.125, 0.125, 0.5413], ["Se", "16e", 0.3957, 0.125, 0.125], ["Se", "32h", 0.115, 0.3658, 0.7123]], "relaxed_in": "r²SCAN+rVV10", "starting_structure": "a calculated one from the Alexandria database"}, "ground_state": {"method": "r²SCAN+rVV10", "program": "our DFT code", "energy_above_hull_meV_per_atom": 45, "magnetic_order": "none"}, "run_times": {"this_property": ["Our DFT code, r²SCAN+rVV10 single point with Bader charges (24 atoms, 48 k-points): 32 s on 16 vCPUs (Intel Xeon)."]}}